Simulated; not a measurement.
{"formula": "SrMnGe", "space_group": "P4/nmm", "property": "core-level shift in X-ray photoemission", "of": {"line": "Mn 2p", "reference": "ferromagnetic MnP, in space group 62"}, "method": {"name": "r²SCAN without spin–orbit coupling, with a core electron taken out of one atom in a supercell of 96 atoms, and the valence electrons relaxed (ΔSCF). Our own script subtracts the reference crystal's result", "program": "VASP 6.6.1", "known_error": "Our only tests on magnets were ten lines of Fe, Co, Ni, NiO, Co₃Sn₂S₂, CuBi₂O₄ and VN (to which r²SCAN gives moments), of which divalent Cu's lay 1.5 eV below the measured one, and the others from 0.7 below to 0.4 above, while in ionic oxides without moments most lines were about 1 eV too high."}, "notes": ["Counted from the valence band's top, as the known error's measurements of such crystals are too, a shift tells as much of that top as of the atom's charge. Counted from the Fermi level, as most spectra are, the line would lie higher by up to that top's real distance from the conduction band. The top is r²SCAN's, whose error differs between kinds of state, so a small shift between two crystals with unlike tops may be the functional's.", "A positive shift is a higher binding energy than the reference's. The initial-state part is from the level's depth in the ground state, and the screening part is positive where the hole is screened less well than in the reference. Satellites, vibrations and surfaces are left out.", "The level's depth is from the crystal's own cell, and the screening part from two runs of the supercell with the same settings, with the hole and without. There the hole's atom is a species of its own, and the others may have softer PAW files.", "The reference was calculated at its measured structure.", "The remaining notes are on the crystal's structure and ground state.", "r²SCAN can choose the wrong magnetic order, or give one to a crystal that really has none."], "caution": "Some of these results are doubtful; see the notes after them.", "structure": {"origin_choice": 2, "cell": {"a": 4.398, "c": 7.476}, "sites": [["Sr", "2c", 0.25, 0.25, 0.3294], ["Mn", "2a", 0.75, 0.25, 0], ["Ge", "2c", 0.25, 0.25, 0.7983]], "relaxed_in": "r²SCAN", "starting_structure": "a calculated one from the Materials Project"}, "values": {"binding_energy_from_the_valence_band_top_eV": 639.18, "binding_energy_shift_eV": 0.48, "initial_state_part_eV": -0.1, "screening_part_eV": 0.57, "counted_from": "the valence band's top", "reference_counted_from": "the Fermi level"}, "ground_state": {"method": "r²SCAN", "program": "our DFT code", "energy_above_hull_meV_per_atom": 0, "magnetic_order": "antiferromagnetic"}, "notes_on_the_results": {"notes": ["The spins were started in the crystal's antiferromagnetic order. The calculated moment on Mn, if it is real, would split the line into a multiplet. That is left out, since the level is averaged over both spins, so a spectrum's tallest peak may lie elsewhere. The hole changes its atom's valence moment from 4.0 to 3.1 μB. A real line then has satellites, and this is the energy of its best screened part.", "The permittivity couldn't be calculated, so the supercell is left charged, with no correction for that. The energies may be too low by 0.1 to 0.3 eV.", "In the reference, the hole changes its atom's moment from 1.9 to 0.3 μB, which is part of the screening there.", "The remaining notes are on the crystal's structure and ground state.", "Calculated moments can open a gap as narrow as this crystal's in one that is really a metal, as r²SCAN's do in TaSe₂, though a real gap may also be wider."]}, "run_times": {"this_property": ["Our DFT code, PBEsol+U DFPT permittivity and Born charges with their ground state, stopped by an error (12 atoms, 128 k-points, spin-polarised): 19 s on 16 vCPUs (AMD EPYC).", "Its runs, timed or not, include those on its reference."]}}